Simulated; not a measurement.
{"formula": "Ba4Ag3Ge20", "space_group": "Pm-3n", "property": "relaxed structure and ground state", "method": {"name": "optB88-vdW", "program": "VASP 6.6.1", "in_general": "The crystal is relaxed with density functional theory in VASP, a plane-wave PAW code, using optB88-vdW, a nonlocal van der Waals functional, with spin. DFT starts from a learned potential's guess (PET-MAD or PET-OMat) where that lies near the starting structure, and from the starting structure too where the guess goes far. A few collinear magnetic orders are tried wherever a moment survives, and the relaxation keeps the starting symmetry unless such an order lowers it. All this is at 0 K, for perfectly ordered crystals, without zero-point energy, spin–orbit coupling or a Hubbard U. VASP gives the energies, forces and stresses, and our own optimiser moves the atoms and the cell, with the stress corrected for the finite cutoff."}, "values": {"volume_Å3_per_atom": 24.46, "density_g_per_cm3": 5.85, "formation_energy_eV_per_atom": -0.294, "band_gap_eV": 0.0, "magnetic_order": "none"}, "structure": {"cell": {"a": 10.972}, "sites": [["Ba", "2a", 0, 0, 0], ["Ba", "6c", 0.25, 0, 0.5], ["Ag", "6d", 0.25, 0.5, 0], ["Ge", "16i", 0.1829, 0.1829, 0.1829], ["Ge", "24k", 0, 0.1152, 0.3081]], "relaxed_in": "optB88-vdW", "starting_structure": "a calculated one from the Materials Project", "before_relaxation": {"space_group": "Pm-3n", "cell": {"a": 11.02}, "sites": [["Ba", "2a", 0, 0, 0], ["Ba", "6c", 0.25, 0, 0.5], ["Ag", "6d", 0.25, 0.5, 0], ["Ge", "16i", 0.1829, 0.1829, 0.1829], ["Ge", "24k", 0, 0.1152, 0.3073]]}}, "notes_on_the_results": {"notes": ["Relaxed Ba₄Ag₃Ge₂₀: space group Pm-3n, 54 atoms in the primitive cell, 24.46 Å³ per atom, 5.85 g/cm³", "Neighbours: Ba1 has 20 Ge (8 at 3.48 and 12 at 3.61 Å). Ba2 has 16 Ge (8 at 3.68 and 8 at 4.08 Å) and 4 Ag at 3.88 Å [4 more Ge at 4.27 Å]. Ag has 4 Ge at 2.57 Å and 4 Ba at 3.88 Å. Ge1 has 4 Ge (3 at 2.54 and 1 at 2.55 Å), 4 Ba (1 at 3.48 and 3 at 4.08 Å) and 3 Ag at 4.08 Å [9 more Ge at 4.01 to 4.13 Å]. Ge2 has 3 Ge (1 at 2.53 and 2 at 2.54 Å), 1 Ag at 2.57 Å and 3 Ba (1 at 3.61 and 2 at 3.68 Å) [1 more Ba at 4.27 Å].", "Formation energy: −0.294 eV per atom, from bcc Ba (space group Im-3m), fcc Ag (space group Fm-3m) and Ge (space group Fd-3m).", "Magnetism: no moments survive from a start with parallel spins.", "Band gap (optB88-vdW): none, so it is a metal. Its Fermi level lies about 0.1 eV below a gap of about 0.3 eV, with 2 holes between them for every 54 atoms. The density of states at the Fermi level, averaged over about 0.1 eV, is 0.30 per eV per atom."]}, "run_times": {"this_calculation": ["The learned potential PET-MAD, first guess at the structure, which DFT may not use (54 atoms): 9 s on 4 vCPUs (AMD EPYC).", "VASP, optB88-vdW single point, 2 runs (54 atoms): 7.8 min (4 k-points, spin-polarised, light settings) and 21 min (54 k-points) on 32 vCPUs (AMD EPYC).", "The learned potential PET-OMat, finite-difference Hessian to precondition DFT's relaxation (54 atoms): 11 s on 4 vCPUs (AMD EPYC).", "VASP, optB88-vdW relaxation (54 atoms, 3×3×3 k-mesh, 11 steps): 53 min on 32 vCPUs (AMD EPYC).", "VASP, optB88-vdW single point with band energies (54 atoms, 32 k-points, bands at 26 k-points): 56 min on 32 vCPUs (AMD EPYC).", "Together these used 73 vCPU-hours."]}}